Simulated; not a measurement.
{"reaction": "[VO(H₂O)₅]²⁺ + H⁺ + e⁻ ⇌ [V(OH)(H₂O)₅]²⁺", "what": "Reduction of V(IV) with only water's ligands, at a net charge of +2, to V(III), with a proton for each electron", "about": "An equilibrium in water at 25 °C and infinite dilution, of the sort that decides what wet etches, cleans and polishes dissolve and keep in solution. A complex here has one central atom, and is given in its lowest form found, with whatever number of bound waters that has. Ions and ligands are crossed to fill series, so many of these species would really precipitate, polymerise or react further, or form too slowly to be seen, and none of that is considered.", "series": ["Reduction of M(IV) with only water's ligands, at a net charge of +2, to M(III), with a proton for each electron", "Reduction of V(IV) with only water's ligands, at a net charge of q, to V(III), with a proton for each electron"], "method": {"solvent": "There are two models of the water, both inside a continuum. The fuller one gives each solute 12 explicit outer waters, beyond any that are bound to its centre. The other has no outer waters. The continuum has no hydrogen bonds, and hydrates small or highly charged ions too weakly, so without outer waters a reaction that neutralises charge is often too favourable by many powers of ten.", "structures": "The learned potential OrbMol-v2, with a cheap continuum and corrections from DFT, searched the number of bound waters, the donors, the protons' places, the shape and the conformation. The lowest forms were then relaxed in B3LYP-D4 by PySCF, in C-PCM water with SMD's radii, with def2-SVP on H to F, def2-TZVP on heavier atoms (less the main groups' f functions), and diffuse functions on N, chalcogens and halogens. They were ranked by their free energy in ωB97M-V, the main method, less 8 kJ/mol for each bound water, which is our estimate of its gain from outer waters. The lowest was given outer waters, as were any close second and any likely form with one or two more bound waters, which may last only among outer ones. The lowest of those was then taken, by that method and the potential's vibrations, or by DFT's own where those were in doubt. It's used in every method. The model with no outer waters uses the form from which that cluster was begun, which needn't be its own lowest. Except under its clusters, a species is described below as it is with no outer waters.", "outer_waters": "The learned potential searched about 250 arrangements of the outer waters on that form, and B3LYP-D4 relaxed the whole of the likeliest cluster in which the solute keeps its protons and ligands. Its vibrations are from one-sided differences of DFT's forces, less the potential's estimate of their anharmonic error. A solute X has the chemical potential of X(H₂O)₁₂, less that of (H₂O)₁₂ at a twelfth of the liquid's concentration. One minimum so stands for the liquid's many arrangements. Bound waters may come off as it relaxes, which leaves more than 12 outer ones, and those further ones are subtracted at water's own chemical potential. The solute's conformation isn't searched again among the waters, so it may keep an inner hydrogen bond that they would really open. A free ligand, or an ion with only water's ligands, usually has the mean of two or three independent searches. Any CCSD(T) value with outer waters is ωB97M-V's, plus what CCSD(T) changes in the reaction without them, in which each proton is for this counted as H₃O⁺ less H₂O. There is none if a species has another form among the waters.", "free_energies": "All methods share the terms for nuclear motion: a rigid rotor with B3LYP-D4's unscaled harmonic vibrations, from differences of its forces, with Grimme's free-rotor entropy for modes under about 100 cm⁻¹. Small imaginary wavenumbers, which waters' nearly free turns often give, count as real. The terms include the spin's multiplicity and the symmetry number, which for a complex and its clusters is that of its donors on the nearest ideal polyhedron, halved if it's chiral and its ligand isn't. A linear complex has the whole molecule's, if that is larger. Other forms, conformers and orbital degeneracy aren't counted. Solutes are at 1 mol/L, and water is the pure liquid.", "energies": "Final energies are single points by PySCF, in the def2-TZVPD basis with density fitting, in SMD's continuum of water at 25 °C, with SMD18's radii for Br and I and at least 2 Å for each metal. Elements past Kr have def2's scalar-relativistic core potentials, and there is no other relativity, no spin–orbit coupling and no counterpoise correction. The second continuum is C-PCM, with 1.2 times the van der Waals radii (1.32 Å for H, and at least 2.4 Å for metals) and no surface tensions. The values in a vacuum are on the same structures. There most ions with two or more negative charges don't bind their last electrons, which only the basis holds in. Open shells are unrestricted. Several fillings of the centre's open shell were tried where its levels lie close.", "water": "With outer waters, a water molecule's chemical potential is the step from (H₂O)₁₂ to (H₂O)₁₃, by the means of about 16 searches of each. Without them, it's that of one molecule in the continuum, at 55.34 mol/L.", "electrons": "The electron is at the standard hydrogen electrode, with H₂ gas at 1 bar calculated in the same method.", "properties": "Charges, spins and Wiberg's bond orders are of ωB97M-V's orbitals in SMD, in intrinsic atomic orbitals that are built on the free atoms' Hartree–Fock orbitals. The frontier levels are that calculation's too, where the lowest empty one is often a diffuse state, and the dipole is about the centre of mass.", "tests": "Of 464 species that were searched again with twice the starts, 13 came out over 14 kJ/mol lower with outer waters, which is 2.5 powers of ten in a constant, and 13 as much higher. The largest fall was 25 kJ/mol. Of 925 searches of outer waters on ions that had several, 1 ended over 25 kJ/mol above their middle one, or the lower of two. Such a stray is left out, but wouldn't be noticed in a complex with a ligand, which nearly always has only one. In 189 reactions with no outer waters, ωB97M-V/def2-QZVPPD was 2.9 kJ/mol from the main method on average (4.2% of their free energies' mean size). In 189 reactions with no outer waters, ωB97M-V by Psi4 was 0.9 kJ/mol from the main method on average (1.3% of their free energies' mean size).", "runs": "The runs below include those on rival forms, whose warnings needn't apply to the forms that are used."}, "doubts": ["Some of these results are doubtful; see the notes after them."], "results": [{"model": "with 12 outer waters", "equation": "[VO(H₂O)₅]²⁺ + H⁺ + e⁻ ⇌ [V(OH)(H₂O)₅]²⁺", "known_error": "Against 76 potentials that were measured, or follow from measured constants, ωB97M-V's values with 12 outer waters were 0.20 V off on average (34% of their mean size), with a mean error of +0.12. The other methods' average misses were: PBE0-D3(BJ) 0.19, r²SCAN-D4 0.31, CCSD(T) 0.08 (on 12). Between like-charged cases that differ only in the ion or the ligand, the 104 changes were off by 35% of their measured mean size, and 96% of the 83 of 0.2 V or more had the right sign. Within one oxidation state, the 46 changes were off by 14% of their measured mean size, and 100% of the 35 of 0.2 V or more had the right sign. The check of ωB97M-V, whose marks were 0.3 V, 50% and 85%, was passed. For the 7 with this case's charges, the mean error was +0.11, with a standard deviation of 0.21. For the 3 with this ion, the mean error was +0.43. For the 47 with only water's ligands, the mean error was +0.14, with a standard deviation of 0.27.", "scatter": "Independent searches of one solute's outer waters scatter by about 6 kJ/mol, which here is a standard deviation of about 0.05 in the value.", "standard potential against the hydrogen electrode, in V": {"ωB97M-V": 0.66, "PBE0-D3(BJ)": 0.59, "r²SCAN-D4": 0.13}, "agreement": "The 3 methods agree in sign, and span 0.53, or 80% of ωB97M-V's value. They share the structures and the model of the water, whose errors aren't in that spread."}, {"model": "with no outer waters", "equation": "[VO(H₂O)₅]²⁺ + H⁺ + e⁻ ⇌ [V(OH)(H₂O)₅]²⁺", "known_error": "Against 76 potentials that were measured, or follow from measured constants, ωB97M-V's values with no outer waters were 0.47 V off on average (83% of their mean size), with a mean error of +0.43. The other methods' average misses were: PBE0-D3(BJ) 0.36, r²SCAN-D4 0.27, LC-ωPBE-D3(BJ) 0.44, CCSD(T) 0.29 (on 12). Between like-charged cases that differ only in the ion or the ligand, the 104 changes were off by 29% of their measured mean size, and 99% of the 83 of 0.2 V or more had the right sign. Within one oxidation state, the 46 changes were off by 18% of their measured mean size, and 100% of the 35 of 0.2 V or more had the right sign. The check of ωB97M-V, whose marks were 0.3 V, 50% and 85%, was missed. For the 7 with this case's charges, the mean error was +0.40, with a standard deviation of 0.06. For the 3 with this ion, the mean error was +0.51. For the 47 with only water's ligands, the mean error was +0.43, with a standard deviation of 0.37.", "standard potential against the hydrogen electrode, in V": {"ωB97M-V": 0.68, "PBE0-D3(BJ)": 0.61, "r²SCAN-D4": 0.17, "LC-ωPBE-D3(BJ)": 0.65}, "agreement": "The 4 methods agree in sign, and span 0.51, or 75% of ωB97M-V's value. They share the structures and the model of the water, whose errors aren't in that spread.", "in_another_continuum": {"ωB97M-V in C-PCM": 0.73}}], "change_per_unit_of_pH_V": -0.059, "free_energy's_parts_kJ_per_mol, with H₂ as the reductant": {"ωB97M-V energy in a vacuum": -146.5, "ωB97M-V SMD solvation": 58.6, "B3LYP-D4 nuclear motion, with spin and symmetry": 22.4, "total with no outer waters": -65.4, "ωB97M-V change to the model with outer waters": 1.6, "total with 12 outer waters": -63.8}, "species": [{"species": "[VO(H₂O)₅]²⁺", "spin": "doublet", "spins_tried": ["doublet"], "ωB97M-V_⟨S²⟩": 0.769, "coordination_number": 6, "shape": "octahedral", "opposite_each_other": ["H₂O and H₂O", "H₂O and H₂O", "H₂O and O"], "bonds_to_the_centre": [{"donor": "O", "B3LYP-D4_lengths_Å": [1.573], "ωB97M-V_bond_orders": [2.19]}, {"donor": "H₂O", "B3LYP-D4_lengths_Å": [2.045, 2.05, 2.056, 2.06, 2.234], "ωB97M-V_bond_orders": [0.35, 0.34, 0.34, 0.34, 0.18]}], "ωB97M-V_charges_e": {"V": 1.46, "H₂O, on average": 0.19, "O": -0.43}, "ωB97M-V_spin_on_the_centre": 1.16, "most_positive_proton": {"on": "O", "ωB97M-V_charge_e": 0.454, "B3LYP-D4_bond_length_Å": 0.973}, "ωB97M-V_levels_eV": {"highest filled": -10.952, "lowest empty": -0.241}, "ωB97M-V_dipole_D": 12.25, "ωB97M-V_SMD_solvation_energy_kJ_per_mol": -1002.0, "B3LYP-D4_zero_point_energy_kJ_per_mol": 335.9, "symmetry_number": 4, "searched": {"relaxations by the learned potential": 396, "constitutions ranked by DFT": 13, "forms that DFT began to relax": 12}, "other_forms": [{"form": "[VO(H₂O)₄]²⁺", "spin": "doublet", "shape": "square pyramidal", "donors": {"H₂O": 4, "O": 1}, "free_energy_above_it_with_no_outer_waters_kJ_per_mol": {"ωB97M-V": 27.4, "PBE0-D3(BJ)": 23.2, "r²SCAN-D4": 28.2, "LC-ωPBE-D3(BJ)": 22.7}}], "B3LYP-D4_harmonic_wavenumbers_cm⁻¹": "86 98 122 125 136 140 148 164 179 183 201 204 234 241 255 293 359 383 392 420 445 452 465 474 545 679 689 711 719 1063 1570 1574 1580 1583 1584 3720 3720 3722 3725 3754 3795 3795 3796 3796 3833", "B3LYP-D4_atoms_Å": "V 0.000 0.000 0.000; O 1.575 -1.083 -0.729; O 1.303 1.189 1.064; O -1.497 0.682 1.224; O -0.210 0.982 -1.210; O 0.281 -1.395 1.722; O -1.289 -1.478 -0.619; H 1.440 -2.031 -0.901; H 2.438 -0.993 -0.289; H 1.872 1.794 0.558; H 1.871 0.754 1.724; H -1.246 1.098 2.067; H -2.245 0.089 1.410; H 1.124 -1.859 1.848; H -0.035 -1.154 2.608; H -1.332 -1.673 -1.571; H -1.235 -2.333 -0.156", "its_clusters_with_outer_waters": [{"hydrogen_bonds_given_to_the_outer_waters": 10, "hydrogen_bonds_taken_from_them": 0, "ωB97M-V_charge_on_them_e": 0.78, "B3LYP-D4_bonds_to_the_centre_Å": {"O": [1.588], "H₂O": [2.02, 2.03, 2.058, 2.071, 2.228]}, "ωB97M-V_chemical_potential_less_that_with_no_outer_waters_kJ_per_mol": -55.7}, {"hydrogen_bonds_given_to_the_outer_waters": 9, "hydrogen_bonds_taken_from_them": 1, "ωB97M-V_charge_on_them_e": 0.7, "B3LYP-D4_bonds_to_the_centre_Å": {"O": [1.583], "H₂O": [2.028, 2.031, 2.039, 2.042, 2.388]}, "ωB97M-V_chemical_potential_less_that_with_no_outer_waters_kJ_per_mol": -37.8}, {"hydrogen_bonds_given_to_the_outer_waters": 10, "hydrogen_bonds_taken_from_them": 2, "ωB97M-V_charge_on_them_e": 0.74, "B3LYP-D4_bonds_to_the_centre_Å": {"O": [1.584], "H₂O": [2.012, 2.02, 2.05, 2.074, 2.325]}, "ωB97M-V_chemical_potential_less_that_with_no_outer_waters_kJ_per_mol": -48.5}], "the_first_cluster's_B3LYP-D4_atoms_Å": "V 0.000 0.000 0.000; O 1.458 -0.948 -1.102; O 1.325 1.498 0.279; O -1.136 0.682 1.538; O -0.779 0.676 -1.207; O 1.078 -1.006 1.671; O -1.069 -1.771 0.103; H 1.322 -1.925 -1.166; H 2.380 -0.826 -0.742; H 1.041 2.438 0.141; H 2.068 1.453 0.942; H -0.735 1.314 2.199; H -1.566 -0.059 2.054; H 1.691 -1.763 1.547; H 1.313 -0.580 2.520; H -0.516 -2.564 -0.109; H -1.454 -1.909 1.009; O 3.342 1.167 1.983; H 3.907 1.917 2.223; H 2.867 0.896 2.807; O 3.890 -0.748 0.043; H 4.683 -0.543 -0.475; H 3.828 -0.056 0.743; O 1.648 0.340 4.007; H 2.101 0.379 4.885; H 1.024 1.105 3.955; O -0.131 2.297 3.416; H -0.800 2.594 4.052; H 0.350 3.117 3.117; O -2.011 -1.569 2.613; H -2.938 -1.706 2.925; H -1.413 -1.696 3.391; O 2.932 0.325 6.414; H 3.385 1.154 6.637; H 2.325 0.173 7.156; O 1.179 4.470 2.524; H 1.019 4.418 1.555; H 2.139 4.375 2.626; O -4.626 -1.903 3.381; H -4.841 -2.806 3.663; H -4.878 -1.347 4.136; O 0.545 4.030 -0.142; H -0.402 4.120 -0.336; H 1.001 4.475 -0.875; O 2.854 -3.048 1.120; H 3.461 -2.375 0.736; H 3.354 -3.515 1.806; O 0.839 -3.546 -0.647; H 1.578 -3.631 0.000; H 0.837 -4.347 -1.191; O -0.270 -1.671 4.727; H 0.214 -2.508 4.803; H 0.416 -1.004 4.503"}, {"species": "[V(OH)(H₂O)₅]²⁺", "spin": "triplet", "spins_tried": ["triplet"], "ωB97M-V_⟨S²⟩": 2.009, "coordination_number": 6, "shape": "octahedral", "opposite_each_other": ["H₂O and H₂O", "H₂O and H₂O", "H₂O and OH"], "bonds_to_the_centre": [{"donor": "OH", "B3LYP-D4_lengths_Å": [1.817], "ωB97M-V_bond_orders": [0.94]}, {"donor": "H₂O", "B3LYP-D4_lengths_Å": [2.046, 2.048, 2.085, 2.089, 2.164], "ωB97M-V_bond_orders": [0.35, 0.35, 0.31, 0.31, 0.23]}], "ωB97M-V_charges_e": {"V": 1.49, "H₂O, on average": 0.19, "OH": -0.41}, "ωB97M-V_spin_on_the_centre": 2.0, "most_positive_proton": {"on": "O", "ωB97M-V_charge_e": 0.45, "B3LYP-D4_bond_length_Å": 0.972}, "ωB97M-V_levels_eV": {"highest filled": -9.933, "lowest empty": -0.239}, "ωB97M-V_dipole_D": 6.07, "ωB97M-V_SMD_solvation_energy_kJ_per_mol": -943.4, "B3LYP-D4_zero_point_energy_kJ_per_mol": 360.3, "symmetry_number": 4, "searched": {"relaxations by the learned potential": 396, "constitutions ranked by DFT": 12, "forms that DFT began to relax": 12}, "B3LYP-D4_harmonic_wavenumbers_cm⁻¹": "32 82 105 114 117 128 137 154 162 174 181 193 198 247 287 306 343 348 368 385 396 412 422 443 455 606 631 633 640 659 685 824 1573 1574 1576 1579 1593 3725 3728 3734 3738 3745 3753 3802 3805 3807 3812 3820", "B3LYP-D4_atoms_Å": "V 0.000 0.000 0.000; O -0.386 -1.603 1.215; O 1.625 0.253 1.407; O 0.811 1.717 -0.762; O -1.256 1.135 1.217; O 1.306 -1.187 -1.117; O -1.287 -0.285 -1.250; H -2.154 0.137 -1.127; H -2.003 1.599 0.803; H -0.194 -2.500 0.891; H 1.926 1.159 1.585; H 2.261 -1.028 -1.025; H 0.269 2.524 -0.795; H 1.316 1.676 -1.592; H 1.531 -0.177 2.273; H 1.131 -1.268 -2.070; H -0.839 1.774 1.821; H -1.238 -1.642 1.682", "its_clusters_with_outer_waters": [{"hydrogen_bonds_given_to_the_outer_waters": 10, "hydrogen_bonds_taken_from_them": 2, "ωB97M-V_charge_on_them_e": 0.7, "B3LYP-D4_bonds_to_the_centre_Å": {"OH": [1.852], "H₂O": [2.043, 2.057, 2.079, 2.104, 2.118]}, "ωB97M-V_chemical_potential_less_that_with_no_outer_waters_kJ_per_mol": -41.6}, {"hydrogen_bonds_given_to_the_outer_waters": 10, "hydrogen_bonds_taken_from_them": 4, "ωB97M-V_charge_on_them_e": 0.63, "B3LYP-D4_bonds_to_the_centre_Å": {"OH": [1.869], "H₂O": [2.045, 2.056, 2.068, 2.08, 2.12]}, "ωB97M-V_chemical_potential_less_that_with_no_outer_waters_kJ_per_mol": -49.6}, {"hydrogen_bonds_given_to_the_outer_waters": 11, "hydrogen_bonds_taken_from_them": 3, "ωB97M-V_charge_on_them_e": 0.67, "B3LYP-D4_bonds_to_the_centre_Å": {"OH": [1.864], "H₂O": [2.014, 2.026, 2.093, 2.106, 2.154]}, "ωB97M-V_chemical_potential_less_that_with_no_outer_waters_kJ_per_mol": -46.1}], "the_first_cluster's_B3LYP-D4_atoms_Å": "V 0.000 0.000 0.000; O -0.245 -1.791 0.980; O 1.693 0.198 1.189; O 0.495 1.781 -0.870; O -1.047 1.009 1.520; O 1.109 -0.993 -1.507; O -1.523 -0.199 -1.035; H -2.223 0.460 -0.881; H -1.890 1.395 1.157; H 0.503 -2.446 1.032; H 2.088 1.083 1.386; H 2.090 -0.777 -1.527; H 0.007 2.608 -0.620; H 1.459 2.009 -1.003; H 2.443 -0.457 1.164; H 0.770 -0.760 -2.387; H -0.551 1.786 1.896; H -0.644 -1.711 1.886; O -3.034 2.159 0.138; H -3.852 2.496 0.532; H -2.460 2.945 -0.010; O 3.697 -0.438 -1.387; H 3.873 -0.902 -0.527; H 4.283 -0.842 -2.045; O -0.927 3.925 -0.041; H -0.541 3.920 0.867; H -0.779 4.813 -0.401; O 2.792 2.662 1.514; H 3.047 2.669 0.556; H 3.610 2.752 2.024; O 3.667 -1.594 1.033; H 3.128 -2.419 1.078; H 4.341 -1.637 1.753; O 1.784 -3.570 0.964; H 1.688 -3.847 0.016; H 1.715 -4.375 1.498; O -1.457 -1.104 3.285; H -1.402 -0.215 2.868; H -0.880 -1.055 4.063; O 0.252 3.237 2.312; H 1.214 3.128 2.112; H 0.194 3.605 3.207; O 3.100 2.252 -1.126; H 3.446 2.829 -1.849; H 3.452 1.345 -1.279; O 1.446 -3.804 -1.699; H 0.630 -4.253 -1.969; H 1.229 -2.847 -1.715; O 5.549 -1.704 3.028; H 6.395 -1.301 2.775; H 5.281 -1.223 3.826; O 3.988 3.951 -3.083; H 4.952 4.068 -3.098; H 3.764 3.668 -3.984"}], "notes_on_the_results": {"doubts": ["[VO(H₂O)₅]²⁺: In a cluster with outer waters: It has an imaginary wavenumber of 115i cm⁻¹, which was counted as real, so it may not be a minimum."]}, "run_times": ["a search by a learned potential (OrbMol-v2, with a cheap continuum), with single points by B3LYP-D4 in C-PCM water in PySCF, 4 runs (3 to 21 atoms): 18 to 199 s each on 8 vCPUs (AMD EPYC, Intel Xeon).", "relaxation of the likeliest forms by B3LYP-D4 in C-PCM water, in PySCF, 5 runs (17 to 21 atoms): 170 to 700 s each on 8 vCPUs (AMD EPYC).", "a search by a learned potential (OrbMol-v2, with a cheap continuum), with single points and forces by B3LYP-D4 in C-PCM water in PySCF, 3 runs (17 to 21 atoms): 227 to 255 s each on 8 vCPUs (AMD EPYC).", "relaxation of the likeliest forms by B3LYP-D4 in C-PCM water, in PySCF (3 atoms): 17 s on 4 vCPUs (AMD EPYC).", "vibrations by B3LYP-D4 in C-PCM water, in PySCF, 2 runs (2 to 3 atoms): 5 to 7 s each on 4 vCPUs (AMD EPYC).", "def2-TZVPD single points in PySCF, in four functionals in SMD water, and in ωB97M-V also in C-PCM and a vacuum, 10 runs (2 to 18 atoms): 5 to 671 s each on 4 vCPUs (AMD EPYC, Intel Xeon).", "vibrations by B3LYP-D4 in C-PCM water, in PySCF, 4 runs (14 to 18 atoms): 173 to 312 s each on 16 vCPUs (AMD EPYC, Intel Xeon).", "a search of outer waters by a learned potential (OrbMol-v2, with a cheap continuum), 6 runs (53 to 54 atoms): 585 to 1,381 s each on 32 vCPUs (AMD EPYC, Intel Xeon).", "relaxation with outer waters by B3LYP-D4 in C-PCM water, in PySCF, 6 runs (53 to 54 atoms): 1,046 to 2,000 s each on 16 vCPUs (AMD EPYC, Intel Xeon).", "vibrations with outer waters by B3LYP-D4 in C-PCM water, in PySCF, 18 runs (53 to 54 atoms): 1,454 to 2,150 s each on 32 vCPUs (AMD EPYC, Intel Xeon).", "def2-TZVPD single points in PySCF, in three functionals in SMD water, 6 runs (53 to 54 atoms): 1,299 to 1,956 s each on 16 vCPUs (AMD EPYC, Intel Xeon).", "relaxation by B3LYP-D4 in C-PCM water, in PySCF (2 atoms): 17 s on 4 vCPUs (AMD EPYC)."]}